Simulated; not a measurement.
{"formula": "CuAsS2", "space_group": "R-3", "property": "relaxed structure and formation energy", "method": {"name": "r²SCAN", "program": "dft", "known_error": "On compounds other than oxides and halides in our tests, it missed measured formation enthalpies by 0.06 eV per atom and volumes by 1.6% on average. Its competing phases and elements may have used any of our builds. Put on one zero, their energies agreed within 0.13 meV per atom in nine of ten, but about one magnetic run in fifty ended in another state."}, "notes": ["The hull is built from a list of measured and predicted phases of these elements, in the same method. Most of those were relaxed by a learned potential and then loosely by DFT, which in a few left the potential's cell as it was.", "In our tests the cohesive energies of 22 transition metals missed by 0.4 eV per atom on average, and a compound carries its elements' errors in proportion.", "A label such as S1 counts that element's sites, in the structure's order.", "The formation energy is relative to fcc Cu, black As (not its usual form) and orthorhombic S₈.", "r²SCAN puts Cu's and Ag's filled d levels too high, so such a compound's gap is typically 0.6 to 1.1 eV too narrow, and can close."], "structure": {"cell": {"a": 13.941, "c": 9.139}, "sites": [["Cu", "18f", 0.0109, 0.2882, 0.2099], ["As", "18f", 0.0344, 0.1572, 0.8009], ["S", "18f", 0.0214, 0.429, 0.3441], ["S", "18f", 0.0348, 0.1605, 0.3259]], "relaxed_in": "r²SCAN", "before_relaxation": {"source": "a calculated one from the Alexandria database", "space_group": "R-3", "cell": {"a": 13.985, "c": 9.561}, "sites": [["Cu", "18f", 0.0053, 0.2852, 0.2158], ["As", "18f", 0.0344, 0.1573, 0.7948], ["S", "18f", 0.017, 0.4255, 0.3499], ["S", "18f", 0.0344, 0.1612, 0.3299]]}}, "values": {"formation_energy_eV_per_atom": -0.169, "energy_above_hull_meV_per_atom": 106, "cohesive_energy_eV_per_atom": 3.34, "band_gap_eV": 1.09, "gap_is_direct": false, "least_direct_gap_eV": 1.31, "density_g_per_cm3": 3.94, "volume_Å3_per_atom": 21.36, "magnetic_order": "none", "dimensions_of_bonding": 3, "is_polar": false, "nearest_neighbours_Å": {"As–S": 2.24, "Cu–S": 2.24}, "neighbours": {"Cu": "3 S (1 at 2.24, 1 at 2.25 and 1 at 2.26 Å) [CuS₃, with angles of 110, 118 and 126°]", "As": "3 S (1 at 2.24, 1 at 2.32 and 1 at 2.33 Å) [AsS₃ trigonal pyramid]", "S1": "1 As at 2.24 Å and 2 Cu at 2.25 and 2.26 Å", "S2": "1 Cu at 2.24 Å and 2 As at 2.32 and 2.33 Å"}, "shortest_distances_of_other_pairs_Å": {"Cu–Cu": 3.29}, "lowest_mixture_of_other_formulas": [{"formula": "Cu9As4S12", "space_group": "R3", "share_of_atoms": 0.694, "formation_energy_eV_per_atom": -0.323, "structure_is_by_analogy": true}, {"formula": "As4S4", "space_group": "P2_1/c", "share_of_atoms": 0.167, "formation_energy_eV_per_atom": -0.169, "structure_is_from": "the Materials Project"}, {"formula": "As2S3", "space_group": "P2_1/c", "share_of_atoms": 0.139, "formation_energy_eV_per_atom": -0.168, "structure_is_from": "the Materials Project"}], "energy_above_that_mixture_meV_per_atom": 106}, "notes_on_the_results": {"notes": ["DFT reaches this structure both by itself and after a learned potential has taken the relaxation's first steps. No distortion of lower symmetry was looked for, except any that an order of spins or orbitals brings, so the crystal may be unstable against one.", "Through its 3 S, Cu shares corners with 2 Cu (Cu–S–Cu 94°) and 4 As. Through its 3 S, As shares corners with 4 Cu and 2 As (As–S–As 96°).", "Another structure of this formula, one built by analogy with a form of CuSbS₂, in space group Pnma, lies 50 meV per atom below the crystal. That structure has a formation energy of −0.220 eV per atom and 19.5 Å³ per atom, and is listed with 16 atoms in its primitive cell. On its own mesh of k-points, that structure's gap is 0.4 eV in r²SCAN (a full calculation, which looks between those k-points, may find it up to 1 eV narrower, or closed).", "The relaxed crystal is itself among the listed phases, one built by analogy with a form of AgAsS₂.", "No moments survive from a start with parallel spins.", "The band gap is indirect, from Γ to a point near k = (0.53, −0.47, 0.4). The least direct gap lies at a point near k = (0.07, 0.33, 0.13). Here k is in the reciprocal axes of the conventional cell."]}, "run_times": {"relaxation_and_ground_state": ["The learned potential PET-MAD, first guess at the structure, which DFT may not use (24 atoms): 22 s on 4 vCPUs (Intel Xeon).", "r²SCAN single point (24 atoms, 3×3×3 k-mesh, spin-polarised): 37 s on 4 vCPUs (Intel Xeon).", "r²SCAN single point, 2 runs (24 atoms): 10 s (3×3×3 k-mesh, spin-polarised) and 18 s (100 k-points) on 16 vCPUs (Intel Xeon).", "r²SCAN relaxation, 2 runs (24 atoms, 3×3×3 k-mesh): 6 s (6 steps) and 22 s (9 steps) on 16 vCPUs.", "r²SCAN single point with band energies, 2 runs (24 atoms, 3×3×3 k-mesh): 22 s (bands at 47 k-points) and 35 s (bands at 41 k-points) on 16 vCPUs (Intel Xeon).", "Together these used 34 vCPU-minutes."]}}